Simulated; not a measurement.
{"what": "Decomposition of cyclo[C(CH(CH3)2)CH2CH2CH(CH3)CH2CH] in the gas", "formula": "C10H18", "about": "The first step by which one uncharged molecule falls into two, in the gas, which competes with atomic layer deposition. Routes of several steps, chains of radicals, reactions between molecules and those on surfaces weren't searched, and any of them can be far faster. The molecule is a precursor, a co-reactant or a possible by-product of a cycle that deposits a conductor, and may never have been made. Formulas show which atoms are joined, and no multiple bonds.", "method": {"program": "The DFT code, in Gaussian basis sets, with all electrons and scalar relativity (X2C), but for the values that are marked as in plane waves.", "search": "The learned potential OrbMol-v2 searched each species' shapes, conformers and spins. It also ranked the breaking of every bond outside a ring, and the usual eliminations, in which an atom or group moves through a ring of up to six to another that then leaves. It sought the saddles of up to six with low products. DFT followed the loss of each ligand from a metal, and what the potential found likeliest of the rest. Retro-ene steps, those that break two bonds of a ring, and most within one alkyl group weren't searched.", "structures": "The lowest few forms of each low spin, and the saddles, were relaxed in PBE0-D3(BJ), which also gave the harmonic vibrations. That used x2c-TZVPPall on C and H, and the energies' basis on other atoms.", "energies": "Single points on those structures, each with a search for lower electronic states, in x2c-TZVPPall (quadruple zeta from K on) with added diffuse functions, and with no counterpoise correction. Open shells are unrestricted, and so is a singlet where that lowers it. Each species has the spin that is lowest in ωB97M-V, which is the main method, and a saddle has the molecule's. ωB97M(2) is a double hybrid, which can fail badly for a partly filled d shell.", "CCSD(T)": "On restricted Hartree–Fock orbitals, in x2c-TZVPPall, plus MP2's change on going to x2c-QZVPPall with added diffuse functions. Hf to Hg instead have cc-pwCVTZ-PP and cc-pwCVQZ-PP, with core potentials. The valence is correlated, with any shells just under it. It isn't extrapolated to a complete basis.", "plane_waves": "Four functionals that are used on metals' surfaces are shown for comparison, and enter no rate. They are PAW single points on the same structures and spins, with 10 Å or more between periodic images, and cutoffs centred on 510 or 570 eV. RPBE has no dispersion, and optB88-vdW is close kin to rev-vdW-DF2, so their agreement shows little.", "thermal_terms": "An ideal gas of rigid rotors with unscaled harmonic vibrations, in one conformer. The entropy of modes under about 100 cm⁻¹ is damped by Grimme's formula. All the methods share these terms, and the spin–orbit shift.", "charges_and_bond_orders": "Intrinsic charges come from the DFT code's own form of intrinsic atomic orbitals, and bond orders are Wiberg–Mayer indices in similar orbitals.", "rates": "A channel with a saddle has transition-state theory's rate, with no tunnelling. One without is a rough ceiling, as no path was calculated: the equilibrium constant, times the rate at which its products would rejoin at every collision of hard spheres 5 Å across. That ceiling and kT/h cap every channel. A barrier to rejoining, a change of spin or the need to line up can make the real rate lower by powers of ten. Each is then slowed to 100 Pa of N2 by Lindemann and Hinshelwood's formula, with strong collisions and harmonic states. They're forward rates alone, and an error of 10 kJ/mol changes one 8-fold at 300 °C. The shared entropies' error can be tenfold too, and isn't in the spread."}, "check_against_measurements": "On 36 measured main-group bond enthalpies (nearly all to H, halogens or alkyls, and none of them to Ga or In), ωB97M-V is off by a mean of 10 kJ/mol (3.1%), and passes the marks that were set beforehand. A check on 9 measured activation energies (of β-hydride elimination from alkyls of B, Al and Ga, and of the decay of SiH4, Si2H6 and GeH4) missed its marks, as only 5 gave a saddle in PBE0. With ωB97M-V added for such saddles, 9 of the same cases give one, and ωB97M-V is off by a mean of 10 kJ/mol (6.3%), and most on Si2H6, whose saddle lies under its products. Its changes between like molecules are 83% off, and too few are clear for a verdict. Against 5 measured rates of silanes' and aluminium alkyls' eliminations at high pressure, the rates were off by a mean factor of 18.1 in ωB97M-V, 19.8 in PBE0-D3(BJ) and 86.0 in r²SCAN-D4. As free-energy barriers, in ωB97M-V, 8 differences between them of over 0.2 eV (0.68 on average) were 29% off, and 100% had the right sign. So ωB97M-V missed our pass mark (tenfold, with differences under 50% off and 85% right in sign). No transition metal's rate was checked, nor the slowing at low pressure.", "searched": {"starts_of_the_molecule": 24, "channels_ranked_by_the_learned_potential": 18, "saddles_sought": 6, "saddles_that_it_found": 4}, "doubts": ["A molecule with a ring or a multiple bond often falls apart fastest by a shift of hydrogen, a retro-ene step or its ring's opening, which the total lacks.", "Some of these results are doubtful; see the notes after them."], "channels": [{"reaction": "cyclo[C(CH(CH3)2)CH2CH2CH(CH3)CH2CH] → cyclo[C(CHCH3)CH2CH2CH(CH3)CH2CH] + CH3", "how": "a covalent bond breaks", "products_less_the_molecule": {"enthalpy_at_298_K_kJ_per_mol": {"ωB97M-V": 312.7, "PBE0-D3(BJ)": 296.6, "r²SCAN-D4": 267.7, "ωB97M(2)": 320.0, "CCSD(T)": 312.5}, "agreement": "They agree on its sign, and span 52 kJ/mol, or 17% of ωB97M-V's.", "the_same_in_plane_waves": {"rev-vdW-DF2": 297.0, "r²SCAN+rVV10": 269.9, "optB88-vdW": 290.1, "RPBE": 256.7}, "PBE0-D3(BJ)_entropy_at_298_K_and_1_bar_J_per_mol_K": 179}, "ceiling_on_the_forward_rate_at_300_°C": {"log10_per_s_in_100_Pa_of_N2": {"ωB97M-V": -9.0, "PBE0-D3(BJ)": -7.6, "r²SCAN-D4": -4.9, "ωB97M(2)": -9.7, "CCSD(T)": -9.0}, "in_ωB97M-V": {"at_high_pressure": {"log10_per_s": -9.0, "Arrhenius_energy_kJ_per_mol": 313, "log10_of_the_prefactor_per_s": 19.5}, "log10_of_the_share_of_10_Pa_of_this_reactant_that_this_step_alone_would_split_at_equilibrium": -7.5}}}, {"reaction": "cyclo[C(CH(CH3)2)CH2CH2CH(CH3)CH2CH] → cyclo[C(CH(CH3)2)CHCH2CH(CH3)CHCH] + H2", "how": "H moves from C to H through a ring of 6 atoms, and the bond between that H and C breaks", "products_less_the_molecule": {"enthalpy_at_298_K_kJ_per_mol": {"ωB97M-V": 119.9, "PBE0-D3(BJ)": 127.6, "r²SCAN-D4": 115.2, "ωB97M(2)": 119.5, "CCSD(T)": 114.1}, "agreement": "They agree on its sign, and span 13 kJ/mol, or 11% of ωB97M-V's.", "the_same_in_plane_waves": {"rev-vdW-DF2": 100.6, "r²SCAN+rVV10": 116.5, "optB88-vdW": 97.5, "RPBE": 89.8}, "PBE0-D3(BJ)_entropy_at_298_K_and_1_bar_J_per_mol_K": 125}, "saddle": {"notes": "It's the lowest of 24 tries with the learned potential, refined in PBE0-D3(BJ). Only the potential's own saddle, which lies close by, was followed downhill to both sides.", "over_the_molecule": {"enthalpy_at_298_K_kJ_per_mol": {"ωB97M-V": 263.9, "PBE0-D3(BJ)": 247.1, "r²SCAN-D4": 232.4, "ωB97M(2)": 264.3, "CCSD(T)": 260.5}, "agreement": "They agree on its sign, and span 32 kJ/mol, or 12% of ωB97M-V's.", "the_same_in_plane_waves": {"rev-vdW-DF2": 217.9, "r²SCAN+rVV10": 233.8, "optB88-vdW": 220.9, "RPBE": 227.0}, "PBE0-D3(BJ)_entropy_at_298_K_and_1_bar_J_per_mol_K": -6}, "in_PBE0-D3(BJ)": {"imaginary_wavenumber_cm⁻¹": 1011, "breaking": [{"bond": "C–H", "length_Å": 1.645, "PBE0_order": 0.3}, {"bond": "C–H", "length_Å": 1.635, "PBE0_order": 0.3}], "forming": [{"bond": "H–H", "length_Å": 0.903, "PBE0_order": 0.59}], "atoms_Å": "C 0.000 0.000 0.000; H 0.236 1.019 -0.317; H -0.908 0.031 0.605; H 0.816 -0.356 0.633; C -0.203 -0.900 -1.215; H 0.732 -0.912 -1.782; C -0.503 -2.310 -0.762; H 0.325 -2.853 -0.318; H -0.663 -2.745 -2.340; C -1.799 -2.655 -0.422; H -1.988 -3.489 0.247; C -2.840 -2.176 -1.222; C -4.221 -2.779 -1.128; H -4.224 -3.418 -0.238; C -4.535 -3.660 -2.333; H -4.553 -3.073 -3.254; H -3.785 -4.445 -2.454; H -5.513 -4.133 -2.223; C -5.292 -1.711 -0.940; H -6.278 -2.165 -0.812; H -5.085 -1.093 -0.064; H -5.339 -1.051 -1.810; C -2.457 -1.371 -2.284; H -3.178 -1.147 -3.065; H -1.340 -2.425 -2.845; C -1.345 -0.369 -2.112; H -1.767 0.529 -1.648; H -0.967 -0.060 -3.089"}}, "forward_rate_at_300_°C": {"log10_per_s_in_100_Pa_of_N2": {"ωB97M-V": -11.3, "PBE0-D3(BJ)": -9.8, "r²SCAN-D4": -8.5, "ωB97M(2)": -11.4, "CCSD(T)": -11.0}, "in_ωB97M-V": {"at_high_pressure": {"log10_per_s": -11.3, "Arrhenius_energy_kJ_per_mol": 268, "log10_of_the_prefactor_per_s": 13.1}, "log10_of_the_share_of_10_Pa_of_this_reactant_that_this_step_alone_would_split_at_equilibrium": -0.3}}}, {"reaction": "cyclo[C(CH(CH3)2)CH2CH2CH(CH3)CH2CH] → cyclo[C(CH(CH3)2)CH2CH2CH(CH3)CHCH] + H", "how": "a covalent bond breaks", "products_less_the_molecule": {"enthalpy_at_298_K_kJ_per_mol": {"ωB97M-V": 349.3, "PBE0-D3(BJ)": 330.3, "r²SCAN-D4": 320.8, "ωB97M(2)": 353.1, "CCSD(T)": 350.6}, "agreement": "They agree on its sign, and span 32 kJ/mol, or 9% of ωB97M-V's.", "the_same_in_plane_waves": {"rev-vdW-DF2": 337.9, "r²SCAN+rVV10": 321.2, "optB88-vdW": 334.4, "RPBE": 313.9}, "PBE0-D3(BJ)_entropy_at_298_K_and_1_bar_J_per_mol_K": 120}, "ceiling_on_the_forward_rate_at_300_°C": {"log10_per_s_in_100_Pa_of_N2": {"ωB97M-V": -14.9, "PBE0-D3(BJ)": -13.1, "r²SCAN-D4": -12.3, "ωB97M(2)": -15.2, "CCSD(T)": -15.0}, "in_ωB97M-V": {"at_high_pressure": {"log10_per_s": -14.9, "Arrhenius_energy_kJ_per_mol": 351, "log10_of_the_prefactor_per_s": 17.2}, "log10_of_the_share_of_10_Pa_of_this_reactant_that_this_step_alone_would_split_at_equilibrium": -10.7}}}, {"reaction": "cyclo[C(CH(CH3)2)CH2CH2CH(CH3)CH2CH] → cyclo[C(C(CH2)(CH3))CH2CH2CH(CH3)CH2CH] + H2", "how": "an elimination", "products_less_the_molecule": {"enthalpy_at_298_K_kJ_per_mol": {"ωB97M-V": 113.6, "PBE0-D3(BJ)": 118.6, "r²SCAN-D4": 105.2, "ωB97M(2)": 113.4, "CCSD(T)": 107.8}, "agreement": "They agree on its sign, and span 13 kJ/mol, or 12% of ωB97M-V's.", "the_same_in_plane_waves": {"rev-vdW-DF2": 94.0, "r²SCAN+rVV10": 106.4, "optB88-vdW": 91.3, "RPBE": 85.9}, "PBE0-D3(BJ)_entropy_at_298_K_and_1_bar_J_per_mol_K": 118}, "saddle": "In 24 tries the learned potential found no saddle that joins these, which doesn't show that there is none. It has no rate."}], "these_channels_together": {"conditions": "10 Pa of the vapour in 100 Pa of N2. In ωB97M-V at 300 °C the fastest is cyclo[C(CH(CH3)2)CH2CH2CH(CH3)CH2CH] → cyclo[C(CHCH3)CH2CH2CH(CH3)CH2CH] + CH3, which has only a ceiling. It's for single molecules, with no oligomer counted.", "fastest_of_them_at_300_°C": "the same in every method", "log10_of_the_ceiling_on_the_forward_rate_per_s": {"100 °C": {"ωB97M-V": -24.1, "PBE0-D3(BJ)": -21.7, "r²SCAN-D4": -18.0, "ωB97M(2)": -24.4, "CCSD(T)": -23.8}, "200 °C": {"ωB97M-V": -15.1, "PBE0-D3(BJ)": -13.3, "r²SCAN-D4": -10.1, "ωB97M(2)": -15.8, "CCSD(T)": -15.0}, "300 °C": {"ωB97M-V": -9.0, "PBE0-D3(BJ)": -7.6, "r²SCAN-D4": -4.9, "ωB97M(2)": -9.7, "CCSD(T)": -9.0}, "400 °C": {"ωB97M-V": -4.8, "PBE0-D3(BJ)": -3.5, "r²SCAN-D4": -1.3, "ωB97M(2)": -5.4, "CCSD(T)": -4.8}}, "spread_across_methods_in_powers_of_ten": {"100 °C": 6.4, "200 °C": 5.7, "300 °C": 4.8, "400 °C": 4.1}, "°C_at_which_the_ceiling_on_the_forward_rate_reaches_0.01_per_s": {"ωB97M-V": 490, "PBE0-D3(BJ)": 450, "r²SCAN-D4": 380, "ωB97M(2)": 505, "CCSD(T)": 485}, "°C_at_which_cyclo[C(CH(CH3)2)CH2CH2CH(CH3)CH2CH] → cyclo[C(CHCH3)CH2CH2CH(CH3)CH2CH] + CH3_alone_would_split_1%_of_10_Pa_of_its_reactant_at_equilibrium": {"ωB97M-V": 655, "PBE0-D3(BJ)": 610, "r²SCAN-D4": 525, "ωB97M(2)": 680, "CCSD(T)": 655}}, "species": [{"species": "cyclo[C(CH(CH3)2)CH2CH2CH(CH3)CH2CH]", "spin_in_ωB97M-V": "singlet", "in_PBE0-D3(BJ)": {"bond_lengths_Å": {"C–H": [1.09, 1.1], "C–C": [1.33, 1.5, 1.51, 1.52, 1.53]}, "dipole_moment_D": 0.2, "highest_filled_level_eV": -6.56, "orbital_gap_eV": 6.39, "zero_point_energy_kJ_per_mol": 679.7, "entropy_at_298_K_J_per_mol_K": 424, "atoms_Å": "C 0.000 0.000 0.000; H 0.333 0.620 -0.835; H -0.276 0.668 0.822; H 0.850 -0.600 0.333; C -1.175 -0.875 -0.395; H -0.873 -1.504 -1.242; C -1.591 -1.800 0.741; H -1.637 -1.227 1.678; H -0.818 -2.559 0.905; C -2.909 -2.465 0.499; H -3.163 -3.300 1.149; C -3.777 -2.106 -0.444; C -5.081 -2.842 -0.622; H -5.046 -3.712 0.042; C -5.259 -3.350 -2.050; H -5.342 -2.522 -2.758; H -4.416 -3.973 -2.357; H -6.171 -3.945 -2.135; C -6.276 -1.989 -0.202; H -7.203 -2.563 -0.280; H -6.172 -1.647 0.828; H -6.383 -1.109 -0.841; C -3.491 -0.949 -1.360; H -4.402 -0.362 -1.512; H -3.223 -1.334 -2.351; C -2.377 -0.055 -0.841; H -2.742 0.527 0.014; H -2.082 0.665 -1.609"}}, {"species": "CH3", "spin_in_ωB97M-V": "doublet", "in_PBE0-D3(BJ)": {"bond_lengths_Å": {"C–H": [1.08]}, "atoms_Å": "C 0.000 0.000 0.000; H 0.208 0.568 0.894; H -0.318 -1.029 0.076; H 0.110 0.460 -0.970"}}, {"species": "cyclo[C(CHCH3)CH2CH2CH(CH3)CH2CH]", "spin_in_ωB97M-V": "doublet", "in_PBE0-D3(BJ)": {"bond_lengths_Å": {"C–H": [1.08, 1.09, 1.1], "C–C": [1.38, 1.39, 1.49, 1.51, 1.52]}, "atoms_Å": "C 0.000 0.000 0.000; H 0.865 -0.438 -0.512; H -0.724 -0.798 0.160; H -0.444 0.717 -0.700; C 0.385 0.646 1.284; H -0.053 0.257 2.197; C 1.268 1.716 1.396; C 1.898 2.271 0.304; H 1.714 1.844 -0.676; C 2.869 3.398 0.376; H 2.673 4.113 -0.431; H 3.882 3.015 0.174; C 2.876 4.117 1.720; H 1.963 4.722 1.782; C 4.075 5.039 1.847; H 4.112 5.761 1.028; H 5.006 4.465 1.826; H 4.049 5.597 2.786; C 2.818 3.088 2.839; H 2.903 3.581 3.812; H 3.681 2.417 2.749; C 1.530 2.285 2.772; H 0.690 2.930 3.054; H 1.546 1.472 3.502"}}, {"species": "cyclo[C(CH(CH3)2)CH2CH2CH(CH3)CHCH]", "spin_in_ωB97M-V": "doublet", "in_PBE0-D3(BJ)": {"bond_lengths_Å": {"C–H": [1.08, 1.09, 1.1], "C–C": [1.38, 1.49, 1.5, 1.52, 1.53]}, "atoms_Å": "C 0.000 0.000 0.000; H 0.432 0.958 -0.296; H -0.530 0.147 0.944; H -0.733 -0.285 -0.759; C 1.074 -1.070 0.134; H 1.776 -0.740 0.917; C 1.844 -1.248 -1.134; H 1.997 -0.384 -1.771; C 2.372 -2.472 -1.494; H 2.912 -2.549 -2.434; C 2.266 -3.607 -0.709; C 2.871 -4.913 -1.128; H 3.472 -4.719 -2.023; C 3.796 -5.484 -0.055; H 4.588 -4.777 0.202; H 4.263 -6.408 -0.401; H 3.243 -5.716 0.858; C 1.797 -5.934 -1.507; H 2.255 -6.866 -1.848; H 1.157 -5.555 -2.304; H 1.162 -6.175 -0.650; C 1.531 -3.514 0.592; H 2.248 -3.326 1.403; H 1.059 -4.470 0.835; C 0.485 -2.407 0.575; H 0.021 -2.305 1.559; H -0.310 -2.680 -0.128"}}, {"species": "H", "spin_in_ωB97M-V": "doublet"}, {"species": "cyclo[C(CH(CH3)2)CHCH2CH(CH3)CHCH]", "spin_in_ωB97M-V": "singlet", "in_PBE0-D3(BJ)": {"bond_lengths_Å": {"C–H": [1.08, 1.09, 1.1], "C–C": [1.33, 1.34, 1.46, 1.5, 1.52, 1.53]}, "atoms_Å": "C 0.000 0.000 0.000; H -0.983 0.448 -0.161; H 0.067 -0.296 1.050; H 0.753 0.771 -0.180; C 0.210 -1.199 -0.910; H 0.125 -0.854 -1.953; C 1.578 -1.801 -0.766; H 2.389 -1.166 -0.425; C 1.809 -3.069 -1.112; H 2.812 -3.474 -1.043; C 0.735 -3.925 -1.617; C 1.088 -5.216 -2.306; H 0.146 -5.675 -2.622; C 1.785 -6.186 -1.356; H 1.991 -7.134 -1.859; H 1.170 -6.390 -0.479; H 2.741 -5.786 -1.009; C 1.935 -4.970 -3.551; H 2.890 -4.506 -3.291; H 2.152 -5.909 -4.064; H 1.423 -4.306 -4.250; C -0.531 -3.536 -1.425; H -1.347 -4.171 -1.754; C -0.849 -2.271 -0.688; H -1.830 -1.888 -0.978; H -0.912 -2.493 0.389"}}, {"species": "H2", "spin_in_ωB97M-V": "singlet", "in_PBE0-D3(BJ)": {"bond_lengths_Å": {"H–H": [0.74]}, "atoms_Å": "H 0.000 0.000 0.000; H -0.017 0.678 -0.309"}}, {"species": "cyclo[C(C(CH2)(CH3))CH2CH2CH(CH3)CH2CH]", "spin_in_ωB97M-V": "singlet", "in_PBE0-D3(BJ)": {"bond_lengths_Å": {"C–H": [1.08, 1.09, 1.1], "C–C": [1.34, 1.47, 1.49, 1.5, 1.52]}, "atoms_Å": "C 0.000 0.000 0.000; H 0.872 -0.263 -0.584; H -0.173 -0.575 0.901; C -0.830 0.988 -0.350; C -2.014 1.304 0.514; H -1.960 2.322 0.907; H -2.063 0.618 1.359; H -2.949 1.223 -0.046; C -0.606 1.796 -1.558; C -1.398 2.836 -1.852; H -2.241 3.058 -1.207; C -1.207 3.747 -3.018; H -1.372 4.783 -2.701; H -1.987 3.548 -3.767; C 0.161 3.609 -3.669; H 0.900 4.052 -2.990; C 0.225 4.338 -4.998; H -0.032 5.395 -4.886; H -0.478 3.900 -5.713; H 1.224 4.280 -5.435; C 0.488 2.131 -3.807; H 1.436 1.997 -4.336; H -0.285 1.659 -4.425; C 0.549 1.441 -2.454; H 0.573 0.358 -2.599; H 1.487 1.695 -1.946"}}], "relaxed_again_in_plane_waves": {"method": "From the same search, relaxed in rev-vdW-DF2 with the spin held, and with vibrations by finite differences. Its entropy is harmonic, at 1 bar, with softer modes raised to 50 cm⁻¹.", "species": [{"species": "cyclo[C(CH(CH3)2)CH2CH2CH(CH3)CH2CH]", "in_rev-vdW-DF2": {"spin": "singlet", "entropy_at_298_K_J_per_mol_K": 430, "wavenumbers_cm⁻¹_(imaginary_as_negative)": "51 72 176 179 216 229 240 250 276 313 328 405 409 478 511 550 625 740 785 800 865 882 894 900 922 937 944 986 1013 1038 1069 1082 1086 1121 1129 1150 1178 1216 1238 1275 1278 1289 1295 1316 1328 1343 1344 1358 1366 1367 1419 1422 1436 1438 1443 1448 1448 1452 1460 1666 2873 2889 2898 2912 2918 2929 2930 2935 2939 2946 2958 2992 2998 3001 3004 3007 3011 3027"}}]}, "notes_on_the_results": {"doubts": ["The total lacks cyclo[C(CH(CH3)2)CH2CH2CH(CH3)CH2CH] → cyclo[C(C(CH2)(CH3))CH2CH2CH(CH3)CH2CH] + H2, which has no rate but may be faster."]}, "run_times": ["search over shapes, conformers and spins, with the learned potential OrbMol-v2, 4 runs (26 to 28 atoms): 55 to 137 s each on 16 vCPUs (AMD EPYC, Intel Xeon).", "rev-vdW-DF2 relaxations and vibrations in plane waves, in the DFT code (28 atoms): 1,684 s on 16 vCPUs (AMD EPYC).", "single points in four functionals in plane waves, in the DFT code, 7 runs (24 to 28 atoms): 104 to 210 s each on 16 vCPUs (AMD EPYC).", "PBE0-D3(BJ) relaxations and vibrations, in the DFT code (28 atoms): 68 s on 16 vCPUs (AMD EPYC).", "single points in four functionals, with PBE0's charges and bond orders, in the DFT code, 2 runs (28 atoms): 60 to 76 s each on 16 vCPUs (AMD EPYC).", "survey of the ways to fall apart, with the learned potential OrbMol-v2 (28 atoms): 80 s on 16 vCPUs (AMD EPYC).", "CCSD(T) in a triple-zeta basis, and MP2 in a quadruple-zeta one, in the DFT code, 2 runs (24 to 28 atoms): 33 to 51 s each on one H200.", "search over shapes, conformers and spins, with the learned potential OrbMol-v2, 3 runs (2 to 24 atoms): 13 to 42 s each on 4 vCPUs (AMD EPYC).", "PBE0-D3(BJ) relaxations and vibrations, in the DFT code, 3 runs (1 to 4 atoms): 3 to 8 s each on 4 vCPUs (AMD EPYC).", "single points in four functionals, with PBE0's charges and bond orders, in the DFT code, 3 runs (1 to 4 atoms): 4 to 8 s each on 4 vCPUs (AMD EPYC).", "CCSD(T) in a triple-zeta basis, and MP2 in a quadruple-zeta one, in the DFT code, 3 runs (1 to 4 atoms): 2 to 4 s each on 4 vCPUs (AMD EPYC).", "single points in four functionals in plane waves, in the DFT code, 3 runs (1 to 4 atoms): 44 to 71 s each on 8 vCPUs (AMD EPYC).", "PBE0-D3(BJ) relaxations and vibrations, in the DFT code, 4 runs (24 to 27 atoms): 140 to 227 s each on 8 vCPUs (AMD EPYC).", "single points in four functionals, with PBE0's charges and bond orders, in the DFT code, 4 runs (24 to 27 atoms): 92 to 154 s each on 8 vCPUs (AMD EPYC).", "single points in four functionals in plane waves, in the DFT code, in which at least one calculation stopped for want of memory, 4 runs (24 to 27 atoms): 81 to 107 s each on 8 vCPUs (AMD EPYC).", "CCSD(T) in a triple-zeta basis, and MP2 in a quadruple-zeta one, in the DFT code, 2 runs (27 to 28 atoms): 38 to 59 s each on one H100.", "search for a saddle point, with the learned potential OrbMol-v2, 6 runs (28 atoms): 217 to 439 s each on 16 vCPUs (AMD EPYC).", "CCSD(T) in a triple-zeta basis, and MP2 in a quadruple-zeta one, in the DFT code, 2 runs (26 atoms): 581 to 701 s each on 32 vCPUs (AMD EPYC).", "PBE0-D3(BJ) saddle search and vibrations, in the DFT code (28 atoms): 62 s on 16 vCPUs (AMD EPYC)."]}